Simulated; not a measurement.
{"formula": "Ba4Cu3Ge20", "space_group": "Pm-3n", "property": "sound speeds, the Debye temperature, and rough estimates of the thermal conductivity", "method": {"name": "Christoffel's equation for sound, starting from the crystal as relaxed in optB86b-vdW", "program": "VASP 6.6.1", "in_general": "The elastic constants, from strained cells in the ground state's own method, give the speeds and the Debye temperature. Cahill's model gives the conductivity of a glass, and Slack's formula a rough one for the crystal, with no scattering calculated and the anharmonicity guessed from Poisson's ratio. In our test on 51 measured crystals, with r²SCAN's elastic constants, Slack's was typically off by a factor of 2.6, either way. The ground state's own program gives the stresses. Our own scripts fit the elastic constants to them, and apply the published formulas."}, "structure": {"cell": {"a": 10.698}, "sites": [["Ba", "2a", 0, 0, 0], ["Ba", "6c", 0.25, 0, 0.5], ["Cu", "6d", 0.25, 0.5, 0], ["Ge", "16i", 0.183, 0.183, 0.183], ["Ge", "24k", 0, 0.1193, 0.3175]], "relaxed_in": "optB86b-vdW", "starting_structure": "a measured one from the Crystallography Open Database"}, "values": {"longitudinal_sound_speed_of_a_polycrystal_in_km/s": null, "shear_sound_speed_of_a_polycrystal_in_km/s": null, "Debye_mean_of_the_sound_speeds_in_km/s": null, "highest_sound_speed_in_any_direction_in_km/s": null, "lowest_sound_speed_in_any_direction_in_km/s": null, "acoustic_impedance_of_a_polycrystal_in_MRayl": null, "Debye_temperature_from_the_elastic_constants_in_K": null, "least_lattice_thermal_conductivity_at_300_K_by_Cahill's_model_in_W/(m_K)": null, "lattice_thermal_conductivity_at_300_K_by_Slack's_formula_in_W/(m_K)": null}, "notes_on_the_results": {"notes": ["Sound, from the elastic constants by VASP's optB86b-vdW: not settled, since a strained cell's calculation failed."]}, "run_times": {"this_calculation": ["The learned potential PET-OMat, finite-difference Hessian to precondition DFT's relaxation, 2 runs (54 atoms): 16 to 17 s each on 4 vCPUs (AMD EPYC).", "VASP, optB86b-vdW relaxation in a fixed cell for the elastic constants, unfinished (54 atoms, 6×6×6 k-mesh): 5.0 h on 32 vCPUs (AMD EPYC).", "Together these used 160 vCPU-hours."]}}